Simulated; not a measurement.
{"material": "amorphous Sb₅₉Te₄₁", "family": "infrared chalcogenide glasses", "design": {"base": "Te", "second": "Sb", "second_percent": 59, "third": null, "third_percent": 0, "fourth": null, "fourth_percent": 0}, "nominal_atomic_percent": {"Sb": 59.0, "Te": 41.0}, "method": "One cell of this glass, which learned potentials quenched from the melt and DFT then relaxed. One cell's values scatter about the glass's. The melts were cooled under a load, which was chosen to bring six trial glasses near their measured densities. So fast a quench leaves more disorder than a real glass has, and the composition may really crystallise or unmix. VASP then calculated the cells in r²SCAN+rVV10 at one k-point, without spin. A cell counts as relaxed if no force is over 0.15 eV/Å. A learned potential proposes how the ions follow a strain or a field, and directions in which it slides are pinned. That can leave one cell's modulus a fifth too high. The moduli are Voigt's averages, an upper bound. Neighbours are counted within 0.4 Å of the sum of their covalent radii but not across four-membered rings, and their means are over the atoms. The mean bond length averages each kind of bond's median. The formation energy is from the elements' crystals and molecules, whose runs had their own cutoff and k-meshes, with no correction. The electrons' responses are plain r²SCAN's. The spectrum is of independent electrons on a finer mesh, with the empty bands raised by HSE06's shift. Tauc's line is fitted where α is 100,000 to 400,000 per cm. The index is at 1550 nm, from that spectrum alone. The index leaves out the defects' absorption, below the Tauc gap or under 0.25 eV in r²SCAN. A nearly gapless cell's index can be a fifth from the others'.", "check_against_measurements": {"summary": "Against measurements on chalcogenide films and glasses, this method's mean error, and its root-mean-square error in a change, were: density 3% low and 4% (32 cases, and 1 with no value); Young's modulus 14% low and 20% (32 cases); index 7% high and 11% (18 cases); dielectric constant κ 4% high and 24% (8 cases, and 2 with no value); Tauc gap 22% low and 29% (27 cases). Over amorphous materials of all sorts, they were 1% high and 2% for 50 bond lengths, and 1% high and 13% for 53 coordination numbers. Between like materials the Tauc gap did no better than predicting no change. There were too few cases to judge dielectric constant κ. No formation energy or thermal conductivity was compared.", "properties": {"density": {"bar": "met", "least_change_taken_as_resolved": "10%"}, "Young's modulus": {"bar": "missed, with an error in a change of 20%, against a bar of 13% and 44% for predicting no change", "least_change_taken_as_resolved": "22%"}, "refractive index": {"bar": "missed, with an error in a change of 11%, against a bar of 3.5% and 22% for predicting no change", "least_change_taken_as_resolved": "13%"}, "mean bond length": {"bar": "missed, with an error in a change of 2.7% among films, against a bar of 2% and 22% for predicting no change", "least_change_taken_as_resolved": "4%"}, "mean coordination number": {"bar": "missed, with an error in a change of 13% (15% among films), against a bar of 10% and 69% for predicting no change", "least_change_taken_as_resolved": "17%"}}, "failed": {"Tauc gap, between like materials": "an error in a change of 29%, against a bar of 9% and 24% for predicting no change"}}, "atoms_in_the_cell": {"Sb": 60, "Te": 42}, "density_g_per_cm3": 5.986, "youngs_modulus_gpa": 23.577, "mean_coordination": 2.686, "mean_bond_length_angstrom": 2.887, "formation_energy_ev_per_atom": 0.044, "bulk_modulus_gpa": 17.129, "shear_modulus_gpa": 9.278, "failures": [], "structure_from_the_learned_potential": {"cubic_cell_side_angstrom": 14.929, "positions_angstrom": {"Sb": [[9.986, 2.565, 2.613], [11.418, 14.729, 1.026], [12.957, 1.48, 7.919], [13.634, 4.646, 12.331], [14.657, 8.195, 4.338], [10.944, 4.377, 0.545], [6.488, 10.554, 8.211], [0.513, 12.824, 8.372], [9.816, 8.812, 14.434], [11.475, 3.974, 8.453], [5.476, 8.435, 9.894], [4.414, 14.602, 6.579], [1.144, 12.498, 11.908], [0.409, 13.562, 1.397], [7.79, 1.267, 12.038], [14.611, 9.492, 12.682], [1.325, 8.054, 10.802], [11.39, 0.093, 5.909], [1.727, 4.569, 14.234], [11.111, 7.688, 3.202], [12.683, 7.956, 7.354], [5.666, 10.316, 13.524], [10.268, 8.902, 8.628], [6.962, 6.041, 13.638], [8.933, 2.61, 8.765], [1.717, 8.625, 0.757], [12.235, 8.841, 11.192], [2.028, 11.867, 14.592], [1.045, 0.455, 9.665], [8.79, 14.247, 3.442], [0.699, 4.228, 8.707], [7.39, 4.725, 5.639], [11.765, 2.817, 11.084], [5.251, 12.54, 2.341], [8.993, 10.242, 4.616], [14.817, 2.867, 1.514], [4.394, 3.653, 14.851], [7.464, 8.514, 12.121], [4.873, 2.855, 8.838], [2.118, 11.419, 4.87], [8.632, 13.263, 8.463], [3.762, 1.389, 1.595], [13.948, 14.473, 12.267], [8.601, 11.049, 10.381], [2.436, 1.669, 7.512], [7.18, 4.953, 8.591], [6.164, 1.58, 3.342], [12.888, 5.431, 2.426], [4.482, 5.335, 2.303], [5.02, 5.624, 11.535], [2.866, 6.919, 13.051], [8.028, 8.634, 6.777], [8.937, 6.816, 1.579], [7.165, 8.711, 2.846], [11.667, 3.855, 4.59], [0.019, 1.633, 5.718], [2.675, 5.848, 5.634], [8.584, 13.802, 0.539], [14.052, 7.51, 14.707], [10.658, 14.919, 9.812]], "Te": [[7.564, 10.831, 0.848], [10.827, 11.02, 12.425], [2.858, 13.866, 3.579], [5.04, 2.935, 5.561], [7.132, 1.211, 14.811], [10.893, 12.418, 7.019], [12.282, 9.463, 0.985], [14.84, 4.844, 5.951], [10.185, 6.103, 5.606], [1.759, 6.274, 2.423], [12.775, 10.02, 5.382], [5.74, 6.985, 5.143], [3.342, 12.137, 7.531], [12.732, 12.966, 10.12], [4.651, 2.82, 11.694], [6.682, 12.433, 11.975], [1.141, 3.194, 11.765], [1.762, 8.466, 6.306], [11.066, 12.542, 2.874], [13.205, 1.175, 3.183], [7.136, 12.388, 4.933], [13.064, 12.833, 14.472], [3.509, 10.1, 11.063], [3.183, 14.265, 11.106], [11.156, 6.706, 13.043], [14.515, 13.592, 5.811], [0.268, 10.364, 2.579], [5.884, 0.189, 8.974], [9.411, 6.504, 9.812], [14.112, 9.89, 8.909], [13.901, 6.248, 9.904], [9.24, 3.726, 12.162], [1.108, 0.841, 14.738], [3.139, 5.695, 8.55], [10.025, 14.526, 12.519], [4.183, 10.088, 3.362], [5.25, 7.446, 0.553], [2.166, 2.871, 3.424], [12.637, 2.427, 14.33], [8.809, 1.386, 6.214], [7.489, 3.996, 2.475], [4.33, 13.444, 14.581]]}}, "structure_relaxed_by_dft": {"cubic_cell_side_angstrom": 15.202, "positions_angstrom": {"Sb": [[10.056, 2.65, 2.654], [11.636, 14.902, 0.98], [13.161, 1.521, 7.97], [13.75, 4.69, 12.68], [14.925, 8.327, 4.406], [11.077, 4.47, 0.619], [6.791, 10.642, 8.392], [0.749, 13.054, 8.374], [10.101, 8.893, 14.818], [11.597, 3.948, 8.619], [5.798, 8.323, 9.782], [4.618, 14.975, 6.644], [1.226, 12.76, 12.173], [0.511, 13.787, 1.524], [8.02, 1.255, 12.393], [14.887, 9.665, 12.846], [1.278, 8.111, 10.949], [11.583, 0.057, 6.051], [1.695, 4.63, 14.436], [11.319, 7.691, 3.319], [12.997, 8.059, 7.546], [5.476, 10.439, 13.331], [10.511, 8.936, 8.795], [6.907, 6.141, 13.715], [9.065, 2.562, 8.956], [1.744, 8.812, 0.821], [12.45, 9.118, 11.383], [2.063, 12.097, 14.883], [1.262, 0.355, 9.786], [9.06, 14.496, 3.497], [0.442, 4.319, 8.728], [7.307, 5.098, 5.86], [11.97, 2.872, 11.295], [5.43, 12.711, 2.275], [9.271, 10.541, 4.634], [15.138, 2.953, 1.605], [4.377, 3.737, 15.123], [7.466, 8.604, 12.202], [4.864, 2.891, 9.027], [2.217, 11.687, 4.813], [8.962, 13.512, 8.744], [3.817, 1.534, 1.746], [14.315, 14.745, 12.604], [8.863, 11.228, 10.547], [2.573, 1.651, 7.629], [7.307, 4.937, 8.818], [6.248, 1.725, 3.448], [13.034, 5.467, 2.501], [4.549, 5.552, 2.17], [4.9, 5.713, 11.687], [2.803, 7.0, 13.242], [8.355, 8.885, 6.822], [9.102, 7.028, 1.649], [7.407, 8.958, 2.976], [11.785, 3.916, 4.659], [15.158, 1.732, 5.758], [2.817, 6.088, 5.86], [8.817, 13.942, 0.638], [14.329, 7.755, 14.933], [10.952, 15.17, 10.093]], "Te": [[7.435, 10.889, 0.888], [11.046, 11.253, 12.559], [2.842, 14.158, 3.497], [5.231, 3.097, 5.731], [7.315, 1.064, 15.134], [11.221, 12.683, 7.294], [12.548, 9.594, 1.02], [14.945, 4.898, 6.041], [10.383, 6.22, 5.691], [1.832, 6.472, 2.463], [12.938, 10.037, 5.472], [5.485, 7.315, 5.743], [3.554, 12.499, 7.533], [13.169, 13.393, 10.347], [4.614, 2.907, 11.89], [6.897, 12.565, 12.127], [0.926, 3.15, 12.09], [1.723, 8.682, 6.391], [11.33, 12.816, 2.97], [13.51, 1.339, 3.349], [7.403, 12.633, 4.973], [13.284, 13.044, 14.696], [3.746, 10.016, 10.922], [3.354, 14.458, 11.321], [11.343, 6.888, 13.303], [14.791, 13.894, 5.97], [0.294, 10.526, 2.677], [6.071, 0.293, 9.03], [9.448, 6.605, 9.97], [14.134, 10.16, 9.119], [14.112, 6.332, 10.161], [9.464, 3.762, 12.351], [1.107, 0.837, 15.158], [2.957, 5.663, 8.738], [10.225, 14.777, 12.775], [4.243, 10.337, 3.325], [5.447, 7.61, 0.461], [2.231, 3.024, 3.55], [12.852, 2.555, 14.723], [9.051, 1.387, 6.369], [7.593, 4.06, 2.593], [4.377, 13.641, 14.868]]}}, "run_times": ["melt and quench on a learned NEP in LAMMPS, and an anneal on PET-MAD-S 1.6, 6 runs (98 to 102 atoms): 1,273 to 1,365 s each on 4 vCPUs (AMD EPYC).", "r²SCAN+rVV10 relaxation in VASP, 4 runs (98 to 102 atoms): 860 to 1,277 s each on 16 vCPUs (AMD EPYC).", "r²SCAN response to a field in VASP (102 atoms): 9,846 s on 16 vCPUs (AMD EPYC).", "r²SCAN+rVV10 elastic constants in VASP, 4 runs (98 to 102 atoms): 1,128 to 2,124 s each on 16 vCPUs (AMD EPYC).", "HSE06 levels in VASP, 2 runs (102 atoms): 144 to 164 s each on 16 vCPUs (AMD EPYC, Intel Xeon).", "r²SCAN optical spectrum in VASP, 2 runs (102 atoms): 808 to 813 s each on 16 vCPUs (AMD EPYC).", "r²SCAN response to a field in VASP, with no result: 17,366 s on 16 vCPUs (AMD EPYC)."]}